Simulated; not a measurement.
{"property": "capture of carriers at a defect's level", "host": "monoclinic HfO₂", "formula": "HfO2", "space_group": "P2_1/c", "defect": "S on a site of O next to W on a site of Hf", "symbol": "S_O–W_Hf", "level": "(+1/0)", "lies_on": "site 2 of O's 2 kinds (3 Hf at a mean 2.08 Å in the crystal)", "series": ["Capture at the levels of S_O–W_Hf in monoclinic HfO₂", "Capture at the (+1/0) level of S_O in monoclinic HfO₂, alone and with a neighbouring defect", "Capture at the (+1/0) level of W_Hf in monoclinic HfO₂, alone and with a neighbouring defect"], "method": "Every value is calculated by DFT, and not measured, in our plane-wave PAW DFT code. Each is under its method's name: the screened hybrid HSE06; DD-r²SCAN, which is r²SCAN with a share of 1/ε∞ = 0.22 of unscreened exact exchange; the middle-range hybrid HISS; or plain r²SCAN, whose gap is too narrow. The cell has 144 sites, on r²SCAN's lattice, with one mean-value k-point and smooth cutoffs centred on 510 eV (HSE06 and HISS) and 540 eV (DD-r²SCAN and r²SCAN). Each charge's start came from a search of many sites, shapes and spins in r²SCAN and HSE06, on an earlier build. HSE06 relaxed those starts. To find two states that a downhill path joins, one charge's structure is then given the other charge and relaxed. Each method relaxed both states at those spins, and followed each along the line through the minima, with closed shells kept unpolarised. Lower electronic states were searched for at both minima's structures, and not at the other points. The points take a looser SCF tolerance than the default, which moved a test's energy by under 0.2 meV. Where the carrier leaves its orbital on the defect, the difference of the two curves is extended as a straight line. Levels have Kumagai and Oba's correction (Phys. Rev. B 89, 195205), and count from that method's own band edges. The ions beyond the cell are added, as a second vibration that a point charge displaces, to the relaxation energies, Huang–Rhys factors, light, barriers and cross-sections. Cross-sections follow Alkauskas, Yan and Van de Walle (Phys. Rev. B 90, 075202), on each method's anharmonic curves. All take HSE06's electron–phonon coupling with the bands within 26 meV of the edge, uncorrected for the cell's charge, and a point charge's Sommerfeld factor at HSE06's harmonic mean mass. That analysis is by our own code. There is no spin–orbit coupling, dispersion term, vibrational entropy or narrowing of the gap by vibrations.", "lab_check": {"result": "This kind missed most of the marks that were set before it was compared with measurements. Only its levels passed. The figures are HSE06's, mostly for Si, Ge and GaN, and no gate oxide or silicon nitride was checked.", "levels": "Passed in HSE06 and DD-r²SCAN, and missed in the other two. 55 of 57 were found, and missed by 0.13 eV on average (10% of the gap), and by up to 0.67. DD-r²SCAN's missed by 0.13, HISS's by 0.18 and r²SCAN's by 0.28. Differences within a host missed by 0.14 eV, which is 90% of their mean size, though those over 0.2 eV had the right sign in 93% of pairs. The only three in oxides (Ga₂O₃ and ZnO) were all about 0.4 eV too shallow (34 to 71% of their depth). HSE06's gaps of GaN and AlN are 8% too narrow, and the other hybrids' 5 to 16% too wide. Oxides' gaps may be further off.", "relaxation_energies": "Missed. 20 were too large by 0.17 eV on average (53% of the measured mean), as an offset and not a factor, and the other hybrids' were larger still. In GaN about 0.07 eV of that comes from how the measured ones are defined. Changes within a host were good to 28%, and those over 0.1 eV had the right sign in 96% of pairs. Ten phonon energies were 37% too low, largely as they leave out the ions beyond the cell.", "light": "Missed. All 16 energies were too low, by 0.45 eV on average (17%; DD-r²SCAN's missed by 12% and HISS's by 11%) and by up to 1.3 in ZnO, though changes over 0.2 eV within a host all had the right sign. Ten widths in GaN were within 11% on average, but their order was unreliable.", "cross_sections": "Missed badly. 30 of 44 got a value. The 16 that release under three times their relaxation energy were off by a median factor of 10, and by up to 10⁵. The other 14 were off by a median factor of about 6,000, and by up to 10¹⁰ or more, nearly all too low, as were all 7 at attractive centres.", "barriers": "Missed. The cross-sections' own had a value for only 11, which missed by 0.02 eV on average, or as much as their size. Of the 16 classical barriers on the curves, 8 were under 0.1 eV, and the rest were 0.12 to 2.3 eV. So a high barrier or a small cross-section here doesn't show that the real capture is slow."}, "known_error": "A random sample, of 69 levels of 25 defects, was repeated in HSE06 in a cell about twice as large, at one k-point. In gaps over 2 eV the levels moved by 0.3% of the gap on average, the relaxation energies by 1.5% of their mean and the barriers by 5% of theirs. In narrower gaps those were 1.3%, 7% and 27%, the last mostly in a few cases. Cross-sections typically moved under twofold, but at worst by over 10⁵ (in Ge). By the later, fuller set of those repeats, about one in nine distances between the minima, and one in seven Huang–Rhys factors, moved by 10% or more. Searching 26 crossings in all coordinates changed their barriers by about 20% of their mean, and lowered 5 by over 0.1 eV. In a small cell, VASP's HSE06 repeated 172 sums of the two relaxation energies to 0.3% of their mean in the wider gaps, and to 0.5% in the narrower. In one more it ended in another electronic state, and was 55% higher. A barrier that rests on an extended curve is rough. Searching 61 defects again, with three times the random moves, found a lower state at 7 of their 183 stable charges (4%).", "definitions": "Q is the mass-weighted distance along the straight line from the higher charge's minimum (x = 0) to the lower's (x = 1). A charge's relaxation energy is its energy at the other's structure above its own minimum. Its phonon energy is from the cell's curvature along Q about that minimum, and its Huang–Rhys factor counts the phonons in its relaxation. A barrier on the curves is the least classical energy at which the two states meet, with the carrier at its band's edge. Tunnelling or a crossing off the line can make a real activation energy far lower, and a repulsive centre's field adds to it. Marcus's is (released − λ)²/4λ, for the mean relaxation energy λ, where the two are within twofold. A capture is inverted if it releases more than the final charge's relaxation energy. Light's energies are vertical ones, between the level and that band's edge. They're given where they lie in the gap and both charges keep the carrier on the defect, and don't show that it glows. A width is at half height, for a Gaussian. It takes one vibration along the line for all those in the cell, and so is narrower than they would give wherever soft and stiff ones both take part. A cross-section is for direct capture by many phonons alone, into one final structure, and is the coefficient over √(3kT/m), with the density-of-states mass. It leaves out capture through excited or hydrogen-like states, other vibrations, Auger capture and light, so a real one can be far larger. The carrier is taken to be in its band, though many oxides trap holes by themselves. A host's atom between the sites, with an empty site beside it, has sometimes just swung aside by about 1 Å, with its bonds whole. A small v is a vacancy.", "notes_with_values_in_HSE06_unless_they_name_another_method": ["In this host HSE06 traps a hole with no defect, about 0.11 eV from its band's edge. So a defect binds one only by as much as its level is deeper than that.", "Some of these results are doubtful; see the notes after them."], "band_gap_eV": {"HSE06": 5.72, "DD-r²SCAN": 6.58, "HISS": 6.58, "r²SCAN": 4.59}, "level_above_valence_band_eV": {"HSE06": 3.22, "DD-r²SCAN": 3.53, "HISS": 3.66, "r²SCAN": 2.54}, "distance_between_the_minima_u½Å": {"HSE06": 1.57, "DD-r²SCAN": 1.64, "HISS": 1.61, "r²SCAN": 1.5}, "longest_move_of_an_atom_Å": {"HSE06": 0.09, "DD-r²SCAN": 0.1, "HISS": 0.1, "r²SCAN": 0.08}, "part_of_each_relaxation_energy_from_ions_beyond_the_cell_eV": 0.28, "states": [{"charge": 1, "net_spin_μB": 1, "structure_in_HSE06": "One W lies on a 7-fold site of Hf, with 6 O at 1.99 to 2.18 Å and 1 S at 2.25 Å. One S lies 0.60 Å from a 3-fold site of O, with 1 W at 2.25 Å, 2 Hf at 2.40 to 2.53 Å and 8 O at 2.65 to 3.05 Å. Those two atoms are 2.25 Å apart.", "relaxation_energy_eV": {"HSE06": 0.77, "DD-r²SCAN": 0.8, "HISS": 0.84, "r²SCAN": 0.71}, "phonon_energy_meV": {"HSE06": 41, "DD-r²SCAN": 41, "HISS": 43, "r²SCAN": 41}, "Huang_Rhys_factor": {"HSE06": 15.0, "DD-r²SCAN": 16.0, "HISS": 16.0, "r²SCAN": 14.0}}, {"charge": 0, "net_spin_μB": 2, "structure_in_HSE06": "One W lies on a 7-fold site of Hf, with 6 O at 2.07 to 2.17 Å and 1 S at 2.28 Å. One S lies 0.67 Å from a 3-fold site of O, with 1 W at 2.28 Å, 2 Hf at 2.39 to 2.54 Å and 9 O at 2.66 to 3.07 Å. Those two atoms are 2.28 Å apart. Only an atom's twelve nearest neighbours are counted, and others may be as near as the last.", "relaxation_energy_eV": {"HSE06": 0.79, "DD-r²SCAN": 0.83, "HISS": 0.86, "r²SCAN": 0.72}, "phonon_energy_meV": {"HSE06": 41, "DD-r²SCAN": 41, "HISS": 43, "r²SCAN": 40}, "Huang_Rhys_factor": {"HSE06": 16.0, "DD-r²SCAN": 17.0, "HISS": 17.0, "r²SCAN": 14.0}}], "electron_capture": {"reaction": "S_O–W_Hf(+1) + e⁻ → S_O–W_Hf(0)", "centre": "attractive", "energy_released_eV": {"HSE06": 2.5, "DD-r²SCAN": 3.05, "HISS": 2.92, "r²SCAN": 2.04}, "Marcus's_barrier_eV": {"HSE06": 0.95, "DD-r²SCAN": 1.53, "HISS": 1.26, "r²SCAN": 0.61}, "emitted_light_eV": {"HSE06": 1.71, "DD-r²SCAN": 2.22, "HISS": 2.06, "r²SCAN": 1.32}, "its_width_at_0_K_eV": {"HSE06": 0.5, "DD-r²SCAN": 0.51, "HISS": 0.52, "r²SCAN": 0.48}, "absorbed_light_that_frees_the_carrier_eV": {"HSE06": 3.27, "DD-r²SCAN": 3.85, "HISS": 3.76, "r²SCAN": 2.76}, "doubts_on_the_cross_section": "In HSE06 the capture releases over three times its relaxation energy, where one vibration gives far too little, and other routes usually take over. An attractive centre often captures much faster through its hydrogen-like states.", "direct_multiphonon_cross_section_at_300_K_cm²": {"HSE06": 5.6e-22, "DD-r²SCAN": "under 1e-24", "HISS": 4.6e-24, "r²SCAN": 1.3e-19}, "in_HSE06": {"coupling_eV_per_u½Å": 0.013, "coupling_taken_at": "S_O–W_Hf(0)", "Sommerfeld_factor_at_300_K": 10.0, "coefficient_at_300_K_cm³_per_s": 5.2e-15, "cross_section_cm²": {"150 K": 1.6e-22, "450 K": 3.8e-21}, "its_activation_energy_near_300_K_eV": 0.09}}, "hole_capture": {"reaction": "S_O–W_Hf(0) + h⁺ → S_O–W_Hf(+1)", "centre": "neutral", "energy_released_eV": {"HSE06": 3.22, "DD-r²SCAN": 3.53, "HISS": 3.66, "r²SCAN": 2.54}, "barrier_rests_on_an_extended_curve_in": "HSE06, DD-r²SCAN, HISS and r²SCAN", "barrier_on_the_curves_eV": {"DD-r²SCAN": "over 2.5", "HISS": "over 2.5"}, "Marcus's_barrier_eV": {"HSE06": 1.92, "DD-r²SCAN": 2.26, "HISS": 2.32, "r²SCAN": 1.16}, "emitted_light_eV": {"HSE06": 2.45, "DD-r²SCAN": 2.73, "HISS": 2.82, "r²SCAN": 1.83}, "its_width_at_0_K_eV": {"HSE06": 0.48, "DD-r²SCAN": 0.49, "HISS": 0.5, "r²SCAN": 0.47}, "absorbed_light_that_frees_the_carrier_eV": {"HSE06": 4.01, "DD-r²SCAN": 4.36, "HISS": 4.52, "r²SCAN": 3.26}, "doubts_on_the_cross_section": "In HSE06 the capture releases over three times its relaxation energy, where one vibration gives far too little, and other routes usually take over.", "direct_multiphonon_cross_section_at_300_K_cm²": {"HSE06": "under 1e-24", "DD-r²SCAN": "under 1e-24", "HISS": "under 1e-24", "r²SCAN": 4.9e-24}, "in_HSE06": {"coupling_eV_per_u½Å": 0.024, "coupling_taken_at": "S_O–W_Hf(+1)", "Sommerfeld_factor_at_300_K": 1.0}}, "agreement_between_methods": {"the_level_lies": {"in the gap's upper half": "HSE06, DD-r²SCAN, HISS and r²SCAN"}, "the_lower_barrier_on_the_curves_is": {"the electron's": "HSE06, DD-r²SCAN, HISS and r²SCAN"}, "the_electron's_capture_is": {"inverted": "HSE06, DD-r²SCAN, HISS and r²SCAN"}, "the_hole's_capture_is": {"inverted": "HSE06, DD-r²SCAN, HISS and r²SCAN"}, "range_of_λ_among_the_hybrids_as_percent_of_its_mean": 9}, "atoms_in_HSE06": {"orbital_that_takes_the_carrier": "By Löwdin's projections at x = 0.5 and one k-point, which can make like atoms differ, it has 68% on W1 (mostly d), and 1% on the half of the atoms that is furthest from the defect.", "bonds_and_near_distances_that_change_most_Å_from_+1_to_0": ["Hf5–O5 2.424 → 2.325", "O1–W1 1.986 → 2.080", "O5–W1 2.061 → 2.149", "Hf3–S1 3.165 → 3.084", "Hf4–O1 2.159 → 2.079", "O4–W1 2.048 → 2.114"], "columns": "atom | place at x = 0, in Å from the defect's middle | move to x = 1, in Å | moments at x = 0 and 1, in μB | Bader charges likewise", "nearest_atoms": ["W1 | -1.03 0.45 0.09 | -0.01 -0.03 0.03 | 0.73 1.47 | 2.72 2.36", "S1 | 1.03 -0.45 -0.09 | 0.04 0.04 -0.05 | 0.03 0.07 | -1.02 -1.08", "O2 | -2.48 1.46 1.11 | -0.06 0.03 0.03 | 0.04 0.06 | -1.34 -1.37", "O3 | -0.23 0.90 1.92 | 0.03 0.02 0.03 | 0.01 0.02 | -1.30 -1.32", "O4 | -2.02 1.34 -1.46 | -0.02 0.01 -0.02 | 0.02 0.04 | -1.34 -1.36", "Hf1 | 2.20 -2.52 -0.41 | -0.01 0.02 0.00 | 0.01 0.02 | 2.68 2.67", "Hf2 | 1.64 -0.09 2.33 | -0.01 0.00 -0.02 | 0.00 0.02 | 2.71 2.70", "O8 | 1.47 -1.87 -2.41 | 0.01 -0.03 -0.03 | 0.00 0.00 | -1.35 -1.36", "Hf3 | 2.46 -0.16 -2.90 | -0.01 0.00 0.01 | 0.00 0.01 | 2.77 2.76", "Hf4 | 2.03 2.90 -0.29 | -0.03 0.00 -0.01 | 0.01 0.01 | 2.78 2.77", "Hf5 | -0.35 -2.75 -2.52 | -0.01 0.02 0.01 | 0.00 0.01 | 2.77 2.77"]}, "curves_in_HSE06": {"columns": "x | Q in u½Å | the cell's energy in eV above its own minimum, of S_O–W_Hf(+1) | of S_O–W_Hf(0). Brackets mark a point that the curve leaves out, as one charge's electrons are changing their state there or before it, and a dash one that wasn't obtained.", "points": ["-2.15 | -3.37 | 2.615 | (4.971)", "-1.60 | -2.52 | 1.412 | 3.513", "-1.07 | -1.68 | 0.611 | 2.202", "-0.53 | -0.83 | 0.146 | 1.190", "0.00 | 0.00 | 0.000 | 0.502", "0.25 | 0.39 | 0.031 | 0.281", "0.50 | 0.78 | 0.124 | 0.124", "0.75 | 1.18 | 0.276 | 0.031", "1.00 | 1.57 | 0.485 | 0.000", "1.53 | 2.40 | 1.114 | 0.138", "2.11 | 3.31 | (2.069) | 0.597", "2.71 | 4.24 | (3.339) | 1.398", "3.33 | 5.23 | – | 2.600"]}, "repeats": {"HSE06_in_96_sites_at_one_k_point": {"level_above_valence_band_eV": 3.22, "distance_u½Å": 1.45, "relaxation_energies_eV": [0.77, 0.78], "barriers_eV": {"electron": 0.96, "hole": 2.21}, "sum_of_that_cell's_own_two_relaxation_energies_at_those_structures_eV": {"HSE06 in our DFT code": 0.899, "HSE06 in VASP 6.6.1, at 600 eV": 0.901}}}, "host_crystal": {"primitive_cell_Å": ["5.1136 0.0000 -0.0068", "0.0000 5.1816 0.0000", "-0.8647 0.0000 5.2237"], "supercell_matrix": [[-1, 2, -1], [1, 2, 1], [2, -1, -1]], "nearest_image_Å": 12.4, "means_over_directions_in_r²SCAN": {"optical_permittivity": 4.55, "static_permittivity": 17.6, "mean_longitudinal_optical_phonon_meV": 83}, "masses_of_one_band_and_valley_in_HSE06": {"electron": {"density_of_states": 1.6, "harmonic_mean": 1.3}, "hole": {"density_of_states": 3.1, "harmonic_mean": 2.7}}}, "notes_on_the_results": {"notes_with_values_in_HSE06_unless_they_name_another_method": ["This S_O–W_Hf(+1) lies 0.03 eV above the lowest that was found at that charge, which lies on site 1 of O's 2 kinds (4 Hf at a mean 2.20 Å in the crystal). The level between the two charges' lowest states, which needs a change of site, is at 3.25 eV from the valence band's edge."]}, "run_times": ["HSE06 relaxation and search for lower electronic states in our DFT code, 3 runs (144 atoms): 38 to 55 s each on one H100.", "HSE06 in our DFT code: both charges' relaxations, the points of both curves, and the searches for lower electronic states, 2 runs (96 to 144 atoms): 206 to 350 s each on one H100.", "HSE06 relaxation of the perfect supercell, and band edges in the primitive cell, in our DFT code, 2 runs (96 to 144 atoms): 12 to 19 s each on one H200.", "HSE06 electron–phonon couplings with the band edges in our DFT code (144 atoms): 227 s on one H100.", "DD-r²SCAN in our DFT code: both charges' relaxations, the points of both curves, and the searches for lower electronic states (144 atoms): 415 s on one H100.", "DD-r²SCAN relaxation of the perfect supercell, and band edges in the primitive cell, in our DFT code (144 atoms): 17 s on one H200.", "HISS in our DFT code: both charges' relaxations, the points of both curves, and the searches for lower electronic states (144 atoms): 461 s on one H100.", "HISS relaxation of the perfect supercell, and band edges in the primitive cell, in our DFT code (144 atoms): 49 s on one H200.", "r²SCAN in our DFT code: both charges' relaxations, the points of both curves, and the searches for lower electronic states (144 atoms): 1,674 s on 32 vCPUs (AMD EPYC 9755).", "r²SCAN relaxation of the perfect supercell, and band edges in the primitive cell, in our DFT code (144 atoms): 20 s on 32 vCPUs (AMD EPYC)."]}